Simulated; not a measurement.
{"title": "H₂O breaking the Ge–Ge back bond of (*Ge)₂(*GeH)Ge(OH), with a second H₂O as the proton's relay, on Ge(100)-(2×1), with one OH and one H on each dimer, and every OH on the same side of the row, at site 2", "sort": "cleavage of a back bond", "process": "chemical etching, by neutral molecules or atoms in a vacuum, with no ions, light or solvent", "equation": "(*Ge)₂(*GeH)Ge(OH) + H₂O(g) + H₂O(g) → (*Ge)(*GeH)Ge(OH)₂ + *GeH + H₂O(g)", "notation": "A star marks an atom that is bound to the rest of the solid, a dot a dangling bond, and (g) one molecule or atom in the gas.", "surface": "Ge(100)-(2×1), with one OH and one H on each dimer, and every OH on the same side of the row.", "molecules": ["H₂O, water"], "series": [{"series": "A molecule breaks one of a surface atom's bonds (the proton's relay: H₂O; the surface: Ge(100)-(2×1), with one OH and one H on each dimer, and every OH on the same side of the row; the site: 2; the bond: to *Ge (a back bond); the atom's end groups: (OH); the atom's bonds to the solid: 3)", "what_changes": "the etchant", "here": "H₂O"}, {"series": "A molecule breaks one of a surface atom's bonds (the etchant: H₂O; the surface: Ge(100)-(2×1), with one OH and one H on each dimer, and every OH on the same side of the row; the site: 2; the bond: to *Ge (a back bond); the atom's end groups: (OH); the atom's bonds to the solid: 3)", "what_changes": "the proton's relay", "here": "H₂O"}, {"series": "A molecule breaks one of a surface atom's bonds (the etchant: H₂O; the proton's relay: H₂O; the surface: Ge(100)-(2×1), with one OH and one H on each dimer, and every OH on the same side of the row; the site: 2; the atom's end groups: (OH); the atom's bonds to the solid: 3; the kind of bond: one to the solid)", "what_changes": "the bond", "here": "to *Ge (a back bond)"}, {"series": "A molecule breaks one of a surface atom's bonds (the etchant: H₂O; the proton's relay: H₂O; the atom's end groups: (OH); the atom's bonds to the solid: 3; the kind of bond: one to the solid)", "what_changes": "the surface and its site, and where an atom has unlike bonds the one that breaks", "here": "Ge(100)-(2×1), with one OH and one H on each dimer, and every OH on the same side of the row; site 2; (*Ge)₂(*GeH)Ge(OH); bond to *Ge (a back bond)"}], "method": {"slab": "The slab was cut from the bulk crystal, with 7 atomic layers and an H-capped back. The lowest 2 layers and their H are held. The best arrangements from annealing with the learned potential PET-MAD-S were at most 0.01 eV lower in DFT. For this record DFT relaxed all but the 32 held atoms of the slab's 84 (Ge₅₆H₂₄O₄), in a periodic cell of 11.31 by 11.31 Å at 90° (1.28 nm²) that is 27.5 Å high. The cell's sides and the held atoms' places were set beforehand, with our DFT code, another plane-wave PAW code.", "dft": "Plane-wave PAW DFT in VASP 6.6.1, with a cutoff of 500 eV, a 2×2 mesh of k-points shifted from Γ by 0.5 and 0.5 of a step, Gaussian smearing of 0.01 eV and a dipole correction. Each gas is one molecule in a box, at the same cutoff. The PAW datasets are VASP's Ge_GW, Ge_d, H_GW and O_GW_new, whose projectors are applied in real space on slabs. Of an element's two, the one with the d shell as valence is for its atoms in the bonds that the search named, those that leave, those bound to N, O or F before the step, and a gas's. Structures were converged on r²SCAN+rVV10's own forces, to 0.045 eV/Å unless a doubt says otherwise, by our optimiser, in which a learned potential only chooses the next point. Each energy is then a single point from a fresh start, with its total moment held at a whole number. Where a closed shell on a slab had orbitals that polarise easily, or a narrow gap, a start with opposed moments was tried too, and a triplet if that won, if the gap was narrow or, in r²SCAN+rVV10, if one atom had filled and empty levels close together. A molecule with a small gap was tried at other total moments. Other methods began from r²SCAN+rVV10's moments, and on a slab kept an open shell's total. The lowest state is given, and that search can miss a lower one. The values in HSE06-D3(BJ), rev-vdW-DF2 and RPBE are such single points on r²SCAN+rVV10's structures, and not those methods' own minima or saddles. RPBE has no dispersion term, so can put a state that dispersion binds, as it does a large adsorbed molecule, far too high. Short launches in RPBE start each run, seed its spins, and print the charges of r²SCAN+rVV10's orbitals, which they then hold still. Their energies and forces, of which VASP can warn, aren't used. HSE06's exact exchange is on VASP's coarser grid (PRECFOCK = Fast), which by an estimate puts about 1% of such cases off by 0.02 to 0.05 eV, or over 10% of a small value.", "search": "Paths were searched with the potential PET-MAD (PET-MAD-S 1.6, learned from r²SCAN without spin), with D3(BJ) added. From 2 choices of reacting atoms it relaxed 179 poses with the bonds half made, tried to climb from 26 of them to saddles, and drove the bonds from 16 other starts, and found 24 paths, repeats included. 4 of the lowest paths were then tried in DFT. The record gives one that runs downhill from the gas if there is one, and otherwise the lowest, preferring those without side reactions. Each saddle has a negative curvature in DFT, and was followed down on both sides. A lower path, or another reaction altogether, may exist. Any barrier between the gas and the path's start wasn't searched for in DFT. Beside those counts, a second search from 40 new starts, with another learned potential, offered DFT no further path. The lowest product was also sought by a second search, from new starts. Adsorbed forms were then sought again, by 236 relaxations on PET-MAD, this time also keeping those in which a proton passes to a base. DFT relaxed none of the new forms.", "clusters": "A value “on a cluster” is the slab's in HSE06-D3(BJ), plus the named method's less HSE06-D3(BJ)'s on H20Ge9O3, which is cut from each structure around the reacting atoms, with H on its 13 cut bonds. A gas is its own cluster. Those runs are PySCF's, all-electron and scalar-relativistic (X2C), with density fitting and no counterpoise correction. The functionals are in x2c-TZVPPall with added diffuse functions, and the VV10 and rVV10 terms are evaluated on densities that were converged without them. Whatever the cluster leaves out, such as most of a molecule's binding by dispersion, stays the hybrid's. As a test of the cut, the change from r²SCAN+rVV10 to HSE06-D3(BJ) in the barrier differs by 0.04 eV between cluster and slab, or 2% of that value. In six steps of deposition, ωB97M-V's values on a cluster lay a mean 0.07 eV (6%) from its values on the whole slab in our DFT code, mostly binding more, and 0.19 eV (25%) for one adsorption.", "zero_point_terms": "They are harmonic, from the vibrations of 16 atoms at and around the reacting bonds, with all the others held. DFT's are from central differences of 0.03 Å, which soften the turning of an X–H, so that a free H₂'s or HF's reads up to about 200i cm⁻¹. "}, "known_errors": ["Where 17 saddles from the same search were set against experiments, mostly for small molecules on silicon and metals, r²SCAN+rVV10's energy from the gas was off by 0.38 eV on average (70% of their mean size), and too low in 16. Against seven measured activation energies of eliminations from silanes, halodisilanes and germanes in the gas, r²SCAN+rVV10 with zero-point terms was off by 0.18 eV on average (8%), and missed our mark on the changes between like reactions (0.28 eV off, or about 100% of their mean size). On those molecules ωB97M-V (7%) and CCSD(T) (5%) met our marks. The highest step of one atom's removal didn't predict the measured activation energies of eight whole etches of Si and SiO₂, and missed our mark. Three of those, all by halogens or their atoms, had a stage for which no path to a stable product was found, and the other five were off by 0.8 eV on average (about 80%). These checks, and any counts of repeated searches, are from calculations in our DFT code, another code. The quickest 26 of 28 steps that were searched afresh in both codes had the same sort of outcome, though in one a search found only a part of the path. Their r²SCAN+rVV10 barriers and other energies differed by a mean 0.018 eV (under 2%), and by at most 0.05 eV but for two reaction energies (0.13 and 0.28 eV), whose searches probably found different products. The other 2 weren't compared.", "In a random 44 steps with a whole barrier, a harder search from another seed moved that by a mean 0.04 eV (3%), and lowered no highest saddle by over 0.05 eV, but in two it found only a barrier 0.3 or 0.5 eV (5 or 48%) higher. Of eight with a partial or stray path, it lowered one by 1.05 eV (75% of those barriers' mean). Of 11 with no barrier, it gave a saddle in one. ", "Energies are electronic ones, extrapolated to no smearing, with no zero-point, thermal or entropy terms and no spin–orbit coupling. They hold for this slab and coverage, and the slab's size wasn't varied for this case.", "A lower adsorbed form may still lie nearby. "], "reacting_bonds": {"mechanism_searched": "The reacting Ge atom gains OH, and the Ge atom from which it parts gains H. The proton goes by way of a second H₂O, which takes it and gives up one of its own.", "site_and_mechanism": "by a relay", "bonds_to_form": ["Ge49–O85", "O88–H86", "Ge41–H89"], "bonds_to_break": ["O85–H86", "O88–H89", "Ge49–Ge41"]}, "outcome": "One saddle was found on the path.", "values": [{"quantity": "barrier", "definition": "The energy of the saddle less that of the adsorbed complex. The path itself starts 0.35 eV above the latter, and no barrier between those two was calculated.", "eV": {"r²SCAN+rVV10": 1.92, "HSE06-D3(BJ)": 2.17, "rev-vdW-DF2": 1.86, "RPBE": 2.05, "ωB97M-V on a cluster": 2.23}, "agreement": "The slab's 3 methods with dispersion span 0.31 eV, or 16% of r²SCAN+rVV10's value.", "zero_point_term_to_add_eV": {"r²SCAN+rVV10": -0.13}}, {"quantity": "saddle's energy from the gas", "definition": "The energy of the saddle less that of the reactants apart. It's negative where the saddle lies below the gas's level.", "eV": {"r²SCAN+rVV10": 0.47, "HSE06-D3(BJ)": 0.83, "rev-vdW-DF2": 0.48, "RPBE": 1.52, "ωB97M-V on a cluster": 0.92}, "agreement": "The slab's 3 methods with dispersion agree on the sign, and span 0.36 eV, or 77% of r²SCAN+rVV10's value. RPBE, without dispersion, has the same sign as r²SCAN+rVV10.", "zero_point_term_to_add_eV": {"r²SCAN+rVV10": 0.06}}, {"quantity": "reverse barrier", "definition": "The energy of the saddle less that of the path's end.", "eV": {"r²SCAN+rVV10": 0.85, "HSE06-D3(BJ)": 0.94, "rev-vdW-DF2": 0.73, "RPBE": 0.81, "ωB97M-V on a cluster": 1.12}, "agreement": "The slab's 3 methods with dispersion span 0.21 eV, or 25% of r²SCAN+rVV10's value.", "zero_point_term_to_add_eV": {"r²SCAN+rVV10": -0.03}}, {"quantity": "adsorption energy", "definition": "The energy of the adsorbed complex less that of the reactants apart. It's negative where the gas binds, before it reacts. Only places near the reacting sites were searched.", "eV": {"r²SCAN+rVV10": -1.45, "HSE06-D3(BJ)": -1.33, "rev-vdW-DF2": -1.37, "RPBE": -0.53, "ωB97M-V on a cluster": -1.31}, "agreement": "The slab's 3 methods with dispersion agree on the sign, and span 0.12 eV, or 8% of r²SCAN+rVV10's value. RPBE, without dispersion, has the same sign as r²SCAN+rVV10.", "zero_point_term_to_add_eV": {"r²SCAN+rVV10": 0.19}}, {"quantity": "reaction energy", "definition": "The energy of the products apart less that of the reactants apart. It's negative where the step releases energy. The surface after was relaxed from this path's end, and may not be in its lowest form.", "eV": {"r²SCAN+rVV10": 0.14, "HSE06-D3(BJ)": 0.36, "rev-vdW-DF2": 0.2, "RPBE": 0.7, "ωB97M-V on a cluster": 0.27}, "agreement": "The slab's 3 methods with dispersion agree on the sign, and span 0.22 eV, or 157% of r²SCAN+rVV10's value. RPBE, without dispersion, has the same sign as r²SCAN+rVV10.", "zero_point_term_to_add_eV": {"r²SCAN+rVV10": 0.0}}, {"quantity": "reaction energy before anything leaves", "definition": "The energy of the path's end less that of the reactants apart.", "eV": {"r²SCAN+rVV10": -0.39, "HSE06-D3(BJ)": -0.1, "rev-vdW-DF2": -0.25, "RPBE": 0.71, "ωB97M-V on a cluster": -0.21}, "agreement": "The slab's 3 methods with dispersion agree on the sign, and span 0.29 eV, or 74% of r²SCAN+rVV10's value. RPBE, without dispersion, has the opposite sign to r²SCAN+rVV10.", "zero_point_term_to_add_eV": {"r²SCAN+rVV10": 0.1}}, {"quantity": "desorption energy of what leaves", "definition": "The energy of the products apart less that of the path's end. It includes the surface's relaxation afterwards, and no barrier to it was searched for.", "eV": {"r²SCAN+rVV10": 0.53, "HSE06-D3(BJ)": 0.46, "rev-vdW-DF2": 0.45, "RPBE": -0.01, "ωB97M-V on a cluster": 0.48}, "agreement": "The slab's 3 methods with dispersion agree on the sign, and span 0.08 eV, or 15% of r²SCAN+rVV10's value.", "zero_point_term_to_add_eV": {"r²SCAN+rVV10": -0.09}}], "rate_constants": {"about": "log₁₀ of rates in s⁻¹ over one saddle at one site, by harmonic transition-state theory. Each takes its method's energies, and r²SCAN+rVV10's quantum vibrations of the atoms that the zero-point terms cover, with those under 50 cm⁻¹ raised to that. The spread is that of the methods with dispersion. It isn't the whole error, since tunnelling, other paths, anharmonic motion and the other atoms' entropy are left out. None is given where a barrier is too low for the theory, or from a molecule that the method binds by under 3kT. They haven't been checked against measurements, and aren't rates of growth or etching.", "tables": [{"of": "From the adsorbed complex over the saddle. The molecule can desorb instead, so this doesn't rank gases by how readily they react.", "rates": [{"celsius": 25, "log10_per_second": {"r²SCAN+rVV10": -18.4, "HSE06-D3(BJ)": -22.7, "rev-vdW-DF2": -17.4, "RPBE": -20.6, "ωB97M-V on a cluster": -23.7}, "spread_in_decades": 6.3}, {"celsius": 250, "log10_per_second": {"r²SCAN+rVV10": -5.6, "HSE06-D3(BJ)": -8.0, "rev-vdW-DF2": -5.0, "RPBE": -6.8, "ωB97M-V on a cluster": -8.6}, "spread_in_decades": 3.6}, {"celsius": 600, "log10_per_second": {"r²SCAN+rVV10": 1.2, "HSE06-D3(BJ)": -0.2, "rev-vdW-DF2": 1.6, "RPBE": 0.5, "ωB97M-V on a cluster": -0.5}, "spread_in_decades": 2.1}]}, {"of": "Backwards from the path's end over the saddle. The molecule can desorb instead, so this doesn't rank gases by how readily they react.", "rates": [{"celsius": 25, "log10_per_second": {"r²SCAN+rVV10": -1.8, "HSE06-D3(BJ)": -3.2, "rev-vdW-DF2": 0.3, "RPBE": null, "ωB97M-V on a cluster": -6.3}, "spread_in_decades": 6.6}, {"celsius": 250, "log10_per_second": {"r²SCAN+rVV10": 4.1, "HSE06-D3(BJ)": 3.3, "rev-vdW-DF2": 5.3, "RPBE": null, "ωB97M-V on a cluster": 1.5}, "spread_in_decades": 3.8}, {"celsius": 600, "log10_per_second": {"r²SCAN+rVV10": 7.2, "HSE06-D3(BJ)": 6.7, "rev-vdW-DF2": 7.9, "RPBE": null, "ωB97M-V on a cluster": 5.6}, "spread_in_decades": 2.3}]}]}, "notes": ["A separate search over sites and conformers found no product of this equation alone that lies more than 0.05 eV below this path's."], "states": {"about": "All of these are r²SCAN+rVV10's, unless a key names another method. An atom's number is its place in the cell, and a bonded neighbour is any atom within about 1.3 times the sum of the covalent radii, which at a saddle can be a mere contact. Energies count from the surface before the step, with any arriving gas far away. An imaginary wavenumber is from DFT's curvature along a direction that the optimiser's model gave, so its size is roughly a lower limit. Stiff vibrations are the harmonic ones above 1300 cm⁻¹, of the atoms around the reacting bonds alone. A slab's gap and edges are those of the whole thin slab at its k-points, surface states and underside included, so they aren't the material's own. Those points omit Γ, so they can overstate even the slab's gap, and serve only to compare states. Where a molecule has no bound empty level, its LUMO is a state of its box. The dipole is the whole cell's, and is positive where its positive end is on top. Bader's charges are left out where their basins were doubtful, and on a slab with covalent bonds between like atoms, where their signs can mislead. Hirshfeld's are on another scale, and are usually several times smaller. ", "in_order": [{"state": "the surface before the step", "is": "a minimum", "lengths_Å": {"Ge49–Ge41": 2.45}, "stiff_vibrations_per_cm": [2085, 3760], "bonded_neighbours_Å": {"Ge41": "Ge56 2.44, Ge49 2.45, Ge36 2.45, Ge33 2.47", "Ge49": "O73 1.80, Ge42 2.44, Ge41 2.45, Ge52 2.52"}, "hirshfeld_charges_e": {"Ge41": -0.01, "Ge49": 0.17}, "gap_eV": {"r²SCAN+rVV10": 1.4, "HSE06-D3(BJ)": 1.77}, "band_edges_from_the_vacuum_eV": {"r²SCAN+rVV10": {"highest_filled": -5.08, "lowest_empty": -3.68}, "HSE06-D3(BJ)": {"highest_filled": -5.31, "lowest_empty": -3.54}}, "dipole_e_Å": -0.15}, {"state": "the first arriving gas", "is": "a molecule of H₂O", "lengths_Å": {"O85–H86": 0.96}, "stiff_vibrations_per_cm": [1629, 3778, 3882], "bonded_neighbours_Å": {"O85": "H86 0.96, H87 0.96", "H86": "O85 0.96"}, "hirshfeld_charges_e": {"O85": -0.31, "H86": 0.15}, "homo_lumo_gap_eV": {"r²SCAN+rVV10": 7.19, "HSE06-D3(BJ)": 7.95}}, {"state": "the second arriving gas", "is": "a molecule of H₂O", "lengths_Å": {"O88–H89": 0.96}, "stiff_vibrations_per_cm": [1629, 3778, 3882], "bonded_neighbours_Å": {"O88": "H89 0.96, H90 0.96", "H89": "O88 0.96"}, "hirshfeld_charges_e": {"O88": -0.31, "H89": 0.15}, "homo_lumo_gap_eV": {"r²SCAN+rVV10": 7.19, "HSE06-D3(BJ)": 7.95}}, {"state": "the adsorbed complex", "is": "a minimum off the path, the lowest that was found with the gas whole, which may lie at another site", "energy_eV": -1.45, "lengths_Å": {"O88–H86": 4.29, "O85–H86": 0.96, "O88–H89": 0.99, "H87–O73": 1.72, "H89–O83": 1.73}, "stiff_vibrations_per_cm": [1646, 1657, 2088, 3235, 3312, 3381, 3817, 3818], "bonded_neighbours_Å": {"O73": "H74 0.99, Ge49 1.81", "O83": "H84 0.97, Ge56 1.83", "O85": "H86 0.96, H87 0.99", "H86": "O85 0.96", "H87": "O85 0.99", "O88": "H90 0.96, H89 0.99", "H89": "O88 0.99"}, "hirshfeld_charges_e": {"O73": -0.29, "O83": -0.28, "O85": -0.25, "H86": 0.15, "H87": 0.1, "O88": -0.24, "H89": 0.11}, "gap_eV": {"r²SCAN+rVV10": 1.38, "HSE06-D3(BJ)": 1.75}, "dipole_e_Å": -0.06}, {"state": "the path's start", "is": "a minimum", "energy_eV": -1.1, "lengths_Å": {"Ge49–O85": 3.1, "O88–H86": 1.73, "Ge41–H89": 3.71, "O85–H86": 0.99, "O88–H89": 0.96, "Ge49–Ge41": 2.48}}, {"state": "the saddle", "is": "a saddle", "energy_eV": 0.47, "lengths_Å": {"Ge49–O85": 1.84, "O88–H86": 1.0, "Ge41–H89": 1.75, "O85–H86": 1.67, "O88–H89": 1.32, "Ge49–Ge41": 3.45}, "angles_deg": {"H86–O85–Ge49": 114, "Ge41–Ge49–O85": 80, "O85–H86–O88": 148, "H89–O88–H86": 92, "O88–H89–Ge41": 156, "Ge49–Ge41–H89": 60}, "imaginary_wavenumber_per_cm": 894, "stiff_vibrations_per_cm": [1379, 1688, 2070, 3136, 3260, 3720, 3765], "bonded_neighbours_Å": {"Ge41": "H89 1.75, Ge56 2.44, Ge33 2.44, Ge36 2.45", "Ge49": "O73 1.83, O85 1.84, Ge52 2.48, Ge42 2.54", "O85": "H87 0.97, Ge49 1.84", "H86": "O88 1.00", "O88": "H90 0.99, H86 1.00", "H89": "Ge41 1.75"}, "hirshfeld_charges_e": {"Ge41": -0.06, "Ge49": 0.29, "O85": -0.28, "H86": 0.13, "O88": -0.17, "H89": 0.03}, "gap_eV": {"r²SCAN+rVV10": 1.3, "HSE06-D3(BJ)": 1.66}, "dipole_e_Å": 0.06}, {"state": "the path's end", "is": "a minimum", "energy_eV": -0.39, "lengths_Å": {"Ge49–O85": 1.81, "O88–H86": 0.97, "Ge41–H89": 1.54, "O85–H86": 2.04, "O88–H89": 3.02, "Ge49–Ge41": 3.65}, "stiff_vibrations_per_cm": [1679, 2057, 2078, 3630, 3676, 3693, 3771], "bonded_neighbours_Å": {"Ge41": "H89 1.54, Ge36 2.42, Ge33 2.43, Ge56 2.43", "Ge49": "O85 1.81, O73 1.82, Ge52 2.50, Ge42 2.52", "O85": "H87 0.97, Ge49 1.81", "H86": "O88 0.97", "O88": "H86 0.97, H90 0.97", "H89": "Ge41 1.54"}, "hirshfeld_charges_e": {"Ge41": 0.04, "Ge49": 0.32, "O85": -0.29, "H86": 0.12, "O88": -0.28, "H89": -0.08}, "gap_eV": {"r²SCAN+rVV10": 1.4, "HSE06-D3(BJ)": 1.77}, "dipole_e_Å": -0.1}, {"state": "the surface after the step", "is": "a minimum", "lengths_Å": {"Ge49–O85": 1.78, "Ge41–H89": 1.54, "Ge49–Ge41": 3.67}, "stiff_vibrations_per_cm": [2048, 2080, 3621, 3762], "bonded_neighbours_Å": {"Ge41": "H89 1.54, Ge36 2.42, Ge56 2.42, Ge33 2.43", "Ge49": "O85 1.78, O73 1.82, Ge52 2.51, Ge42 2.54", "O85": "H87 0.97, Ge49 1.78", "H89": "Ge41 1.54"}, "hirshfeld_charges_e": {"Ge41": 0.03, "Ge49": 0.32, "O85": -0.32, "H89": -0.08}, "gap_eV": {"r²SCAN+rVV10": 1.4, "HSE06-D3(BJ)": 1.77}, "band_edges_from_the_vacuum_eV": {"r²SCAN+rVV10": {"highest_filled": -5.11, "lowest_empty": -3.71}, "HSE06-D3(BJ)": {"highest_filled": -5.35, "lowest_empty": -3.58}}, "dipole_e_Å": -0.17}, {"state": "the leaving gas", "is": "a molecule of H₂O", "lengths_Å": {"O88–H86": 0.96}, "stiff_vibrations_per_cm": [1629, 3779, 3882], "bonded_neighbours_Å": {"H86": "O88 0.96", "O88": "H90 0.96, H86 0.96"}, "hirshfeld_charges_e": {"H86": 0.15, "O88": -0.31}, "homo_lumo_gap_eV": {"r²SCAN+rVV10": 7.19, "HSE06-D3(BJ)": 7.95}}]}, "structures": {"about": "Positions in Å of the reacting groups and the atoms that hold them, with the vacuum along +z. The minima and saddles are r²SCAN+rVV10's. The slab is periodic in its plane, so two bonded atoms may be printed a cell apart.", "the path's start": "Ge33 2.83 5.65 12.76; Ge36 5.63 2.86 12.55; Ge41 4.29 4.20 14.17; Ge42 7.17 6.99 13.90; Ge49 6.28 5.19 15.27; Ge52 7.98 3.35 15.31; Ge56 3.30 2.23 15.27; O73 6.19 6.01 16.88; O85 5.31 3.60 17.75; H86 4.44 4.04 17.88; H87 5.32 2.87 18.37; O88 2.94 4.91 17.91; H89 2.87 5.63 17.28; H90 2.51 4.13 17.50", "the saddle": "Ge33 2.80 5.60 12.64; Ge36 5.71 2.91 12.53; Ge41 4.35 4.30 14.01; Ge42 7.17 6.97 14.20; Ge49 7.03 5.17 15.99; Ge52 8.27 3.12 15.35; Ge56 3.36 2.36 15.11; O73 8.14 6.01 17.19; O85 5.79 4.79 17.30; H86 4.33 5.59 17.08; H87 5.40 3.91 17.16; O88 3.50 5.70 16.55; H89 4.10 5.29 15.44; H90 3.03 4.84 16.75", "the path's end": "Ge33 2.76 5.67 12.64; Ge36 5.70 2.84 12.44; Ge41 4.22 4.14 13.84; Ge42 7.18 7.01 14.18; Ge49 6.92 5.29 16.01; Ge52 8.17 3.21 15.38; Ge56 3.40 2.31 15.21; O73 8.01 6.07 17.25; O85 5.53 5.08 17.14; H86 3.73 5.93 16.70; H87 5.02 4.27 17.00; O88 2.80 5.80 16.43; H89 5.14 5.06 14.66; H90 2.64 4.88 16.70"}, "run_times": ["search for the step's paths with the learned potential PET-MAD and D3(BJ) (90 atoms): 2,981 s on 16 vCPUs (AMD EPYC).", "starts for a second search with the learned potential PET-MAD and D3(BJ) (90 atoms): 282 s on 8 vCPUs (AMD EPYC).", "searches for saddles and their ends with a learned potential, and not DFT (90 atoms): 63 s on one shared H100.", "search for the lowest product with the learned potential PET-MAD and D3(BJ), 2 runs (87 to 90 atoms): 406 to 467 s each on 16 vCPUs (AMD EPYC).", "first guesses at the step's saddles with the learned potential PET-MAD and D3(BJ) (87 atoms): 256 s on 16 vCPUs (AMD EPYC).", "relaxations with a learned potential, and not DFT (87 atoms): 29 s on one shared H100.", "checks of the proposed structures with the learned potential PET-MAD and D3(BJ) (87 atoms): 17 s on 8 vCPUs (AMD EPYC).", "search for adsorbed complexes with the learned potential PET-MAD and D3(BJ), 2 runs (90 atoms): 468 to 482 s each on 16 vCPUs (Intel Xeon).", "single points of a molecule or a capped cluster in HSE06-D3(BJ), ωB97M-V, r²SCAN+rVV10, in a triple-zeta basis, in PySCF (26 atoms): 353 s on 16 vCPUs (AMD EPYC).", "single points of a molecule or a capped cluster in HSE06-D3(BJ), ωB97M-V, r²SCAN+rVV10, in a triple-zeta basis, in PySCF, 2 runs (3 atoms): 12 to 13 s each on 8 vCPUs (AMD EPYC).", "single points of a molecule or a capped cluster in HSE06-D3(BJ), ωB97M-V, r²SCAN+rVV10, in a triple-zeta basis, in PySCF, 4 runs (29 to 32 atoms): 322 to 352 s each on 32 vCPUs (Intel Xeon)."]}